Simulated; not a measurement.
{"formula": "CaLaCo", "space_group": "P-3m1", "property": "magnetic moments under pressure", "method": {"name": "r²SCAN, from cells of slightly less and more volume with the shape and atoms relaxed, at 0 K", "program": "dft", "known_error": "In our tests of r²SCAN on three strongly magnetic metals, the net moment's fall with pressure was within 12% of the measured one in two of them, but three times too small in YFe₂, and in 29 crystals whose d ln m/d ln V was 1 or more, another meta-GGA found no magnetic order in half, and typically differed by a factor of two in the rest."}, "notes": ["The remaining notes are on the crystal's structure and ground state.", "r²SCAN puts the magnetic metals Cr, Fe and Co too low in energy beside many of their compounds, so one that has been made can seem unstable, most of all where that element is among its competing phases.", "r²SCAN can give a metal moments that are too large, or that the real one lacks, and can choose the wrong order."], "caution": "Some of these results are doubtful; see the notes after them.", "values": {"log_moment_slope_with_log_volume": 0.54, "hydrostatic_bulk_modulus_GPa": 27.3}, "structure": {"cell": {"a": 4.006, "c": 13.945}, "sites": [["Ca", "2d", "1/3", "2/3", 0.1155], ["La", "2c", 0, 0, 0.3571], ["Co", "2d", "1/3", "2/3", 0.4972]], "relaxed_in": "r²SCAN", "starting_structure": "a guess, made by putting other elements into another crystal's structure, and relaxing or resizing it with learned potentials"}, "ground_state": {"method": "r²SCAN", "program": "dft", "energy_above_hull_meV_per_atom": 20, "magnetic_order": "antiferromagnetic"}, "notes_on_the_results": {"notes": ["With 2% less and more volume (steps of 0.02 in ln V), and the shape and atoms relaxed, in the same magnetic order, the pressure changes by +0.58 and −0.52 GPa, which is a bulk modulus of 27.3 GPa. Each 1% of volume changes a by 0.23% and c by 0.54%.", "The integral of the spin density's size, which is 0.94 μB per atom, changes by −0.97% when squeezed and by +1.20% when stretched, so d ln m/d ln V is 0.54.", "Its elastic constants didn't settle whether the structure is mechanically stable, and these results are for it with its symmetry kept.", "The remaining notes are on the crystal's structure and ground state.", "In its magnetic order, a distortion shifts atoms by up to 0.04 Å, which is averaged out in the structure that is given."]}, "run_times": {"this_property": ["r²SCAN relaxation in a fixed cell, 7 runs (24 atoms, 144 k-points, spin-polarised): from 3.2 min (2 steps) to 9.3 min (4 steps) on 16 vCPUs (Intel Xeon), summing to 42 min."]}}